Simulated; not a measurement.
{"formula": "TiPd2Pt", "space_group": "Amm2", "property": "relaxed structure and formation energy", "method": {"name": "r²SCAN", "program": "dft", "known_error": "On alloys and other crystals with few anions or none in our tests, it missed measured formation enthalpies by 0.05 eV per atom and volumes by 1.5% on average. Its competing phases and elements may have used any of our builds. Put on one zero, their energies agreed within 0.13 meV per atom in nine of ten, but about one magnetic run in fifty ended in another state."}, "notes": ["A learned potential took the relaxation's first steps, and DFT finished it. No distortion of lower symmetry was looked for, except any that an order of spins or orbitals brings, so the crystal may be unstable against one.", "The values with spin–orbit coupling rest on a further run, with no atom moved. All the others leave it out.", "The hull is built from a list of measured and predicted phases of these elements, in the same method. Most of those were relaxed by a learned potential and then loosely by DFT, which in a few left the potential's cell as it was.", "In our tests the cohesive energies of 22 transition metals missed by 0.4 eV per atom on average, and a compound carries its elements' errors in proportion.", "The states at the Fermi level are averaged over about 0.1 eV.", "A label such as Ti1 counts that element's sites, in the structure's order.", "The formation energy is relative to ω-Ti (lower in r²SCAN than its usual form), fcc Pd (ferromagnetic in r²SCAN, unlike the real metal; the moments lower that metal by about 10 meV per Pd atom) and fcc Pt."], "values": {"formation_energy_eV_per_atom": -0.759, "energy_above_hull_meV_per_atom": 15, "cohesive_energy_eV_per_atom": 5.4, "band_gap_eV": 0.0, "states_at_fermi_level_per_eV_per_atom": 0.28, "unenhanced_sommerfeld_coefficient_mJ_per_K2_per_mol_of_atoms": 0.66, "density_g_per_cm3": 12.74, "volume_Å3_per_atom": 14.86, "magnetic_order": "none", "formation_energy_with_spin_orbit_eV_per_atom": -0.751, "band_gap_with_spin_orbit_eV": 0.0, "states_at_fermi_level_with_spin_orbit_per_eV_per_atom": 0.27, "dimensions_of_bonding": 3, "is_polar": true, "nearest_neighbours_Å": {"Ti–Pd": 2.74, "Ti–Pt": 2.74, "Pd–Pd": 2.75}, "neighbours": {"Ti1": "4 Pt at 2.74 Å and 8 Pd (2 at 2.76 and 6 at 2.77 Å) [anticuboctahedron]", "Ti2": "8 Pd (4 at 2.74, 2 at 2.76 and 2 at 2.77 Å) and 4 Pt (2 at 2.76 and 2 at 2.77 Å) [anticuboctahedron]", "Pd1": "4 Pd (2 at 2.75 and 2 at 2.78 Å), 4 Pt at 2.75 Å and 4 Ti (2 at 2.76 and 2 at 2.77 Å) [anticuboctahedron]", "Pd2": "4 Pd at 2.75 Å, 4 Pt (2 at 2.76 and 2 at 2.77 Å) and 4 Ti at 2.77 Å [anticuboctahedron]", "Pd3": "4 Ti (2 at 2.74, 1 at 2.76 and 1 at 2.77 Å), 6 Pd (3 at 2.75, 1 at 2.76 and 2 at 2.78 Å) and 2 Pt at 2.77 Å [anticuboctahedron]", "Pt": "4 Ti (2 at 2.74, 1 at 2.76 and 1 at 2.77 Å), 6 Pd (2 at 2.75, 1 at 2.76 and 3 at 2.77 Å) and 2 Pt at 2.77 and 2.78 Å [anticuboctahedron]"}, "shortest_distances_of_other_pairs_Å": {"Ti–Ti": 3.86}, "lowest_mixture_of_other_formulas": [{"formula": "Ti4Pd9Pt3", "space_group": "Pm", "share_of_atoms": 0.667, "formation_energy_eV_per_atom": -0.748, "structure_is_from": "our own calculations"}, {"formula": "Ti2Pd3Pt3", "space_group": "P6_3/mmc", "share_of_atoms": 0.333, "formation_energy_eV_per_atom": -0.826, "structure_is_from": "our own calculations"}], "energy_above_that_mixture_meV_per_atom": 15}, "structure": {"cell": {"a": 4.48, "b": 5.544, "c": 9.57}, "sites": [["Ti", "2a", 0, 0, 0], ["Ti", "2b", 0.5, 0, 0.3288], ["Pd", "2a", 0, 0, 0.4972], ["Pd", "2b", 0.5, 0, 0.8302], ["Pd", "4d", 0, 0.2492, 0.2491], ["Pt", "4e", 0.5, 0.2494, 0.0793]], "relaxed_in": "r²SCAN", "before_relaxation": {"source": "a calculated one from the Alexandria database", "space_group": "Amm2", "cell": {"a": 4.516, "b": 5.588, "c": 9.648}, "sites": [["Ti", "2a", 0, 0, 0], ["Ti", "2b", 0.5, 0, 0.3292], ["Pd", "2a", 0, 0, 0.4972], ["Pd", "2b", 0.5, 0, 0.8305], ["Pd", "4d", 0, 0.2489, 0.249], ["Pt", "4e", 0.5, 0.2489, 0.0793]]}}, "notes_on_the_results": {"notes": ["Another structure of this formula, one from Alexandria in space group Cmcm, lies 1 meV per atom above the crystal, which counts as a tie, and has nearly the same volume.", "No lower state came from starting with parallel spins.", "Its electrons could fill whole bands, but these overlap the next by at least 1.07 eV."]}, "run_times": {"relaxation_and_ground_state": ["The learned potential PET-MAD, first guess at the structure, which DFT may not use (8 atoms): 13 s on 4 vCPUs (AMD EPYC).", "r²SCAN single point, 5 runs (8 atoms): from 11 s (80 k-points, spin-polarised) to 32 s (756 k-points) on 4 vCPUs (AMD EPYC), summing to 95 s.", "r²SCAN relaxation (8 atoms, 336 k-points, 5 steps): 11 s on 16 vCPUs (AMD EPYC).", "r²SCAN single point with band energies (8 atoms, 360 k-points, bands at 311 k-points): 14 s on 16 vCPUs (AMD EPYC).", "r²SCAN single point with density of states (8 atoms, 189 k-points, 1,512-point k-mesh for the density of states): 15 s on 16 vCPUs (AMD EPYC).", "r²SCAN+SOC single point with density of states (8 atoms, 189 k-points, 1,512-point k-mesh for the density of states): 44 s on 16 vCPUs (AMD EPYC).", "Together these used 30 vCPU-minutes."]}}